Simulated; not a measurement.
{"formula": "Na2PtF6", "space_group": "P321", "property": "Seebeck coefficient against doping and temperature", "of": {"carriers": "electrons"}, "method": {"name": "Boltzmann equation at a constant relaxation time, on HSE06's bands with spin–orbit coupling, as our own script fitted them to its levels and r²SCAN's", "program": "The DFT code and BoltzTraP2 26.3.1", "known_error": "In our only tests with gaps over 1 eV in r²SCAN, on three oxides and TiCoSb, whose gaps reach 2.2 eV, it fell short of all 14 measured coefficients, typically by a third. Our checks add no k-points between the lines that a note describes, so a value can occasionally be off by several times what they show, above all where many bands cross near an edge, as in a supercell."}, "notes": ["Each mass is that of one parabolic band with as many electrons and the same conductivity or Seebeck coefficient.", "The values without an axis are for grains of all orientations side by side.", "While one sign of carrier conducts, the coefficient depends on how the relaxation time changes with energy, and not on its length. The second set of values has scattering in proportion to the density of states, which in doped crystals missed measurements by more, nearly always falling short, and sometimes had the wrong sign.", "Doping only moves the Fermi level in the static crystal's bands, which is crude at 10²¹ per cm³. Phonon drag and polarons are left out, and whether the crystal can be so doped or so heated isn't calculated.", "The remaining notes are on the crystal's structure and ground state.", "In our tests on compounds of Rh, Ir, Pd, Pt or Au with oxygen or a halogen, the gap in r²SCAN was typically 30 to 50% narrower than HSE06's, which may itself be too wide.", "With spin–orbit coupling a gap in r²SCAN is usually too narrow, so it needn't be nearer the real one than the gap without."], "caution": "Some of these results are doubtful; see the notes after them.", "structure": {"cell": {"a": 9.301, "c": 5.11}, "sites": [["Na", "3e", 0.3676, 0, 0], ["Na", "3f", 0.7014, 0, 0.5], ["Pt", "1a", 0, 0, 0], ["Pt", "2d", "1/3", "2/3", 0.4967], ["F", "6g", 0.095, 0.2016, 0.2086], ["F", "6g", 0.1348, 0.5849, 0.2821], ["F", "6g", 0.2208, 0.4671, 0.7107]], "relaxed_in": "r²SCAN", "starting_structure": "a calculated one from the Materials Project"}, "values": {"net_doping_per_cm3": [1e+18, 1e+19, 1e+20, 1e+21], "seebeck_coefficient_microvolt_per_K": {"300 K": [-847, -648, -450, -252], "600 K": [-876, -678, -479, -279], "900 K": [-883, -685, -486, -286]}, "seebeck_coefficient_with_scattering_by_density_of_states_microvolt_per_K": {"300 K": [-807, -608, -411, -220], "600 K": [-866, -667, -469, -270], "900 K": [-880, -681, -482, -282]}, "seebeck_coefficient_by_axis_microvolt_per_K": {"a": {"300 K": [-843, -644, -446, -254], "600 K": [-898, -700, -501, -302], "900 K": [-904, -706, -507, -307]}, "c": {"300 K": [-848, -650, -451, -252], "600 K": [-870, -671, -472, -272], "900 K": [-876, -678, -479, -278]}}, "conductivity_over_relaxation_time_1e18_per_ohm_m_s": {"300 K": [0.00064, 0.0064, 0.063, 0.6], "600 K": [0.00038, 0.0038, 0.038, 0.37], "900 K": [0.00027, 0.0027, 0.027, 0.26]}, "conductivity_over_relaxation_time_by_axis_1e18_per_ohm_m_s": {"a": {"300 K": [0.0002, 0.0019, 0.019, 0.18], "600 K": [0.00013, 0.0013, 0.013, 0.13], "900 K": [0.0001, 0.001, 0.01, 0.098]}, "c": {"300 K": [0.0015, 0.015, 0.15, 1.5], "600 K": [0.00089, 0.0089, 0.089, 0.86], "900 K": [0.0006, 0.006, 0.06, 0.58]}}, "fermi_level_above_the_conduction_band_bottom_eV": {"300 K": [-0.21, -0.15, -0.09, -0.03], "600 K": [-0.46, -0.34, -0.22, -0.1], "900 K": [-0.72, -0.54, -0.36, -0.18]}, "conductivity_mass_in_electron_masses": {"300 K": [44, 44, 44, 47], "600 K": [74, 74, 74, 76], "900 K": [110, 110, 110, 110]}, "seebeck_mass_in_electron_masses": {"300 K": [15, 15, 15, 15], "600 K": [9.7, 9.7, 9.6, 9.2], "900 K": [6.8, 6.8, 6.8, 6.5]}, "highest_power_factor_over_relaxation_time_1e10_W_per_m_K2_s": {"300 K": 3.9, "600 K": 2.9, "900 K": 2.1}, "doping_at_that_power_factor_per_cm3": {"300 K": 1e+21, "600 K": 1e+21, "900 K": 1e+21}, "seebeck_coefficient_at_that_power_factor_microvolt_per_K": {"300 K": -252, "600 K": -279, "900 K": -286}, "gap_of_these_bands_eV": 4.82}, "ground_state": {"method": "r²SCAN", "program": "dft", "energy_above_hull_meV_per_atom": 0, "magnetic_order": "none"}, "notes_on_the_results": {"notes": ["The electrons are so heavy that they may hop rather than move in bands, which the calculation assumes.", "The bands are r²SCAN's, corrected by a fit to HSE06's own levels at 23 k-points. Near the edges the fit misses a point that is left out of it by about 2 meV, on average.", "The bands have a gap of 4.82 eV, against a gap of 3.11 eV in r²SCAN with spin–orbit coupling.", "Within 0.3 eV of their bottom, the conduction bands have minima at H (one valley), at H (one valley, 0.01 eV higher), at A (one valley, 0.04 eV higher), at L (one valley, 0.06 eV higher) and further off at other points. Valleys with a barrier of under 15 meV between them count as one. Where two bands cross, the interpolation can make the crossing look like a valley.", "The sums count the calculated bands' states within 1.2 eV of the band edges, with BoltzTraP2's limit on the Fermi function's argument (fd._FD_XMAX) set to 60. For the second set, our script finds the mean squared velocity at each energy in bins of 0.005 meV, on up to eight randomly shifted k-meshes.", "BoltzTraP2 interpolated the bands from 121 k-points that symmetry leaves distinct, and misses further points near the edges by about 1 meV. The crystal's lattice planes lie up to 8.1 Å apart, so each k-point near a band edge was put on a line of 16 across the zone, at right angles to those planes. As a check, the sums were repeated with lines of half as many, with other random shifts. That changes the given tables of Seebeck coefficients and conductivities by 3% or less, with a coefficient's size taken as at least 86 μV/K and at most 500.", "The highest power factor is sought among the dopings of 10¹⁷ to 10²¹ per cm³ that give the coefficient the carriers' own sign, and leave the Fermi level within 0.5 eV of the gap. At 300, 600 and 900 K it is still rising at one of those limits."]}, "run_times": {"this_property": ["r²SCAN+SOC single point with band energies, 3 runs (27 atoms, 36 k-points): from 39 s (bands at 6 k-points) to 85 s (bands at 28 k-points) on 16 vCPUs (Intel Xeon), summing to 3.3 min.", "Gaussian-process model of a hybrid's correction to the bands, 2 runs: 2 s each on 4 vCPUs (AMD EPYC).", "HSE06+SOC single point with band energies, 3 runs (27 atoms, 16 k-points, light settings): from 5.4 min to 7.0 min (both of those: bands at 6 k-points) on 32 vCPUs (Intel Xeon), summing to 18 min.", "r²SCAN+SOC single point with band energies, 2 runs (27 atoms, 36 k-points, bands at 52 k-points): 2.7 to 4.0 min each on 16 vCPUs (Intel Xeon).", "BoltzTraP2, band interpolation and Boltzmann transport, 2 runs (27 atoms, 30 bands): 54 s (57 irreducible k-points) and 65 s (121 irreducible k-points) on 4 vCPUs (Intel Xeon).", "BoltzTraP2, band interpolation and search for valleys (27 atoms, 30 bands, 23 irreducible k-points): 3 s on 4 vCPUs (Intel Xeon).", "Together these used 12 vCPU-hours."]}}